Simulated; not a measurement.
{"property": "capture of carriers at a defect's level", "host": "wurtzite AlN", "formula": "AlN", "space_group": "P6_3mc", "defect": "Mn on a site of Al", "symbol": "Mn_Al", "level": "(+2/+1)", "series": ["Capture at the levels of Mn_Al in wurtzite AlN", "Capture at the (+2/+1) level of Mn_Al in wurtzite AlN, alone and with a neighbouring defect", "Capture at the (+2/+1) level of defects on a site of Al in wurtzite AlN", "Capture at the (+2/+1) level of Mn on a cation's site, in several hosts"], "method": "Every value is calculated by DFT, and not measured, in our plane-wave PAW DFT code. Each is under its method's name: the screened hybrid HSE06; DD-r²SCAN, which is r²SCAN with a share of 1/ε∞ = 0.236 of unscreened exact exchange; the middle-range hybrid HISS; or plain r²SCAN, whose gap is too narrow. The cell has 160 sites, on r²SCAN's lattice, with one mean-value k-point and smooth cutoffs centred on 480 eV (HSE06 and HISS) and 510 eV (DD-r²SCAN and r²SCAN). Each charge's start came from a search of many sites, shapes and spins in r²SCAN and HSE06, on an earlier build. HSE06 relaxed those starts. To find two states that a downhill path joins, one charge's structure is then given the other charge and relaxed. Each method relaxed both states at those spins, and followed each along the line through the minima, with closed shells kept unpolarised. Lower electronic states were searched for at both minima's structures, and not at the other points. The points take a looser SCF tolerance than the default, which moved a test's energy by under 0.2 meV. Where the carrier leaves its orbital on the defect, the difference of the two curves is extended as a straight line. Levels have Kumagai and Oba's correction (Phys. Rev. B 89, 195205), and count from that method's own band edges. The ions beyond the cell are added, as a second vibration that a point charge displaces, to the relaxation energies, Huang–Rhys factors, light, barriers and cross-sections. Cross-sections follow Alkauskas, Yan and Van de Walle (Phys. Rev. B 90, 075202), on each method's anharmonic curves. All take HSE06's electron–phonon coupling with the bands within 26 meV of the edge, uncorrected for the cell's charge, and a point charge's Sommerfeld factor at HSE06's harmonic mean mass. That analysis is by our own code. There is no spin–orbit coupling, dispersion term, vibrational entropy or narrowing of the gap by vibrations.", "lab_check": {"result": "This kind missed most of the marks that were set before it was compared with measurements. Only its levels passed. The figures are HSE06's, mostly for Si, Ge and GaN, and no gate oxide or silicon nitride was checked.", "levels": "Passed in HSE06 and DD-r²SCAN, and missed in the other two. 55 of 57 were found, and missed by 0.13 eV on average (10% of the gap), and by up to 0.67. DD-r²SCAN's missed by 0.13, HISS's by 0.18 and r²SCAN's by 0.28. Differences within a host missed by 0.14 eV, which is 90% of their mean size, though those over 0.2 eV had the right sign in 93% of pairs. The only three in oxides (Ga₂O₃ and ZnO) were all about 0.4 eV too shallow (34 to 71% of their depth). HSE06's gaps of GaN and AlN are 8% too narrow, and the other hybrids' 5 to 16% too wide. Oxides' gaps may be further off.", "relaxation_energies": "Missed. 20 were too large by 0.17 eV on average (53% of the measured mean), as an offset and not a factor, and the other hybrids' were larger still. In GaN about 0.07 eV of that comes from how the measured ones are defined. Changes within a host were good to 28%, and those over 0.1 eV had the right sign in 96% of pairs. Ten phonon energies were 37% too low, largely as they leave out the ions beyond the cell.", "light": "Missed. All 16 energies were too low, by 0.45 eV on average (17%; DD-r²SCAN's missed by 12% and HISS's by 11%) and by up to 1.3 in ZnO, though changes over 0.2 eV within a host all had the right sign. Ten widths in GaN were within 11% on average, but their order was unreliable.", "cross_sections": "Missed badly. 30 of 44 got a value. The 16 that release under three times their relaxation energy were off by a median factor of 10, and by up to 10⁵. The other 14 were off by a median factor of about 6,000, and by up to 10¹⁰ or more, nearly all too low, as were all 7 at attractive centres.", "barriers": "Missed. The cross-sections' own had a value for only 11, which missed by 0.02 eV on average, or as much as their size. Of the 16 classical barriers on the curves, 8 were under 0.1 eV, and the rest were 0.12 to 2.3 eV. So a high barrier or a small cross-section here doesn't show that the real capture is slow."}, "known_error": "A random sample, of 69 levels of 25 defects, was repeated in HSE06 in a cell about twice as large, at one k-point. In gaps over 2 eV the levels moved by 0.3% of the gap on average, the relaxation energies by 1.5% of their mean and the barriers by 5% of theirs. In narrower gaps those were 1.3%, 7% and 27%, the last mostly in a few cases. Cross-sections typically moved under twofold, but at worst by over 10⁵ (in Ge). By the later, fuller set of those repeats, about one in nine distances between the minima, and one in seven Huang–Rhys factors, moved by 10% or more. Searching 26 crossings in all coordinates changed their barriers by about 20% of their mean, and lowered 5 by over 0.1 eV. In a small cell, VASP's HSE06 repeated 172 sums of the two relaxation energies to 0.3% of their mean in the wider gaps, and to 0.5% in the narrower. In one more it ended in another electronic state, and was 55% higher. A barrier that rests on an extended curve is rough. Searching 61 defects again, with three times the random moves, found a lower state at 7 of their 183 stable charges (4%).", "definitions": "Q is the mass-weighted distance along the straight line from the higher charge's minimum (x = 0) to the lower's (x = 1). A charge's relaxation energy is its energy at the other's structure above its own minimum. Its phonon energy is from the cell's curvature along Q about that minimum, and its Huang–Rhys factor counts the phonons in its relaxation. A barrier on the curves is the least classical energy at which the two states meet, with the carrier at its band's edge. Tunnelling or a crossing off the line can make a real activation energy far lower, and a repulsive centre's field adds to it. Marcus's is (released − λ)²/4λ, for the mean relaxation energy λ, where the two are within twofold. A capture is inverted if it releases more than the final charge's relaxation energy. Light's energies are vertical ones, between the level and that band's edge. They're given where they lie in the gap and both charges keep the carrier on the defect, and don't show that it glows. A width is at half height, for a Gaussian. It takes one vibration along the line for all those in the cell, and so is narrower than they would give wherever soft and stiff ones both take part. A cross-section is for direct capture by many phonons alone, into one final structure, and is the coefficient over √(3kT/m), with the density-of-states mass. It leaves out capture through excited or hydrogen-like states, other vibrations, Auger capture and light, so a real one can be far larger. The carrier is taken to be in its band, though many oxides trap holes by themselves. A host's atom between the sites, with an empty site beside it, has sometimes just swung aside by about 1 Å, with its bonds whole. A small v is a vacancy.", "notes_with_values_in_HSE06_unless_they_name_another_method": ["Some of these results are doubtful; see the notes after them."], "band_gap_eV": {"HSE06": 5.59, "DD-r²SCAN": 6.65, "HISS": 6.62, "r²SCAN": 4.91}, "level_above_valence_band_eV": {"HSE06": 0.72, "DD-r²SCAN": 0.97, "HISS": 0.82, "r²SCAN": 0.6}, "distance_between_the_minima_u½Å": {"HSE06": 1.1, "DD-r²SCAN": 1.11, "HISS": 1.12, "r²SCAN": 1.07}, "longest_move_of_an_atom_Å": {"HSE06": 0.14, "DD-r²SCAN": 0.15, "HISS": 0.15, "r²SCAN": 0.12}, "part_of_each_relaxation_energy_from_ions_beyond_the_cell_eV": 0.2, "states": [{"charge": 2, "net_spin_μB": 2, "structure_in_HSE06": "One Mn lies on a 4-fold site of Al, with 4 N at 1.79 to 1.81 Å.", "relaxation_energy_eV": {"HSE06": 0.78, "DD-r²SCAN": 0.75, "HISS": 0.78, "r²SCAN": 0.72}, "phonon_energy_meV": {"HSE06": 67, "DD-r²SCAN": 66, "HISS": 68, "r²SCAN": 64}, "Huang_Rhys_factor": {"HSE06": 10.0, "DD-r²SCAN": 10.0, "HISS": 10.0, "r²SCAN": 9.8}}, {"charge": 1, "net_spin_μB": 3, "structure_in_HSE06": "One Mn lies on a 4-fold site of Al, with 4 N at 1.87 to 1.91 Å.", "relaxation_energy_eV": {"HSE06": 0.89, "DD-r²SCAN": 0.91, "HISS": 0.96, "r²SCAN": 0.81}, "phonon_energy_meV": {"HSE06": 67, "DD-r²SCAN": 67, "HISS": 68, "r²SCAN": 65}, "Huang_Rhys_factor": {"HSE06": 12.0, "DD-r²SCAN": 12.0, "HISS": 13.0, "r²SCAN": 11.0}}], "electron_capture": {"reaction": "Mn_Al(+2) + e⁻ → Mn_Al(+1)", "centre": "attractive", "energy_released_eV": {"HSE06": 4.87, "DD-r²SCAN": 5.68, "HISS": 5.8, "r²SCAN": 4.3}, "barrier_rests_on_an_extended_curve_in": "HSE06, DD-r²SCAN, HISS and r²SCAN", "barrier_on_the_curves_eV": {"HSE06": "over 2.5", "DD-r²SCAN": "over 2.5", "HISS": "over 2.5", "r²SCAN": "over 2.5"}, "Marcus's_barrier_eV": {"HSE06": "over 2.5", "DD-r²SCAN": "over 2.5", "HISS": "over 2.5", "r²SCAN": "over 2.5"}, "emitted_light_eV": {"HSE06": 3.98, "DD-r²SCAN": 4.77, "HISS": 4.85, "r²SCAN": 3.5}, "its_width_at_0_K_eV": {"HSE06": 0.64, "DD-r²SCAN": 0.66, "HISS": 0.68}, "absorbed_light_that_frees_the_carrier_eV": {"DD-r²SCAN": 6.43, "HISS": 6.59}, "doubts_on_the_cross_section": "In HSE06 the capture releases over three times its relaxation energy, where one vibration gives far too little, and other routes usually take over. An attractive centre often captures much faster through its hydrogen-like states.", "direct_multiphonon_cross_section_at_300_K_cm²": {"HSE06": "under 1e-24", "DD-r²SCAN": "under 1e-24", "HISS": "under 1e-24", "r²SCAN": "under 1e-24"}, "in_HSE06": {"coupling_eV_per_u½Å": 0.0025, "coupling_taken_at": "Mn_Al(+1)", "Sommerfeld_factor_at_300_K": 22.0}}, "hole_capture": {"reaction": "Mn_Al(+1) + h⁺ → Mn_Al(+2)", "centre": "repulsive", "energy_released_eV": {"HSE06": 0.72, "DD-r²SCAN": 0.97, "HISS": 0.82, "r²SCAN": 0.6}, "barrier_on_the_curves_eV": {"HSE06": 0.0, "DD-r²SCAN": 0.02, "HISS": 0.0, "r²SCAN": 0.01}, "Marcus's_barrier_eV": {"HSE06": 0.0, "DD-r²SCAN": 0.01, "HISS": 0.0, "r²SCAN": 0.01}, "emitted_light_eV": {"DD-r²SCAN": 0.22}, "absorbed_light_that_frees_the_carrier_eV": {"HSE06": 1.61, "DD-r²SCAN": 1.88, "HISS": 1.77, "r²SCAN": 1.41}, "doubts_on_the_cross_section": "The coupling along the line is very weak, as it is where symmetry forbids it, so other vibrations, or a band just past the edge, may carry the capture. The coupling is that of one of several orbitals of nearly the same energy, so the carrier's own may differ.", "direct_multiphonon_cross_section_at_300_K_cm²": {"HSE06": 1e-21, "DD-r²SCAN": 8.3e-22, "HISS": 1.1e-21, "r²SCAN": 8.3e-22}, "its_range_among_the_hybrids_in_decades": 0.1, "in_HSE06": {"coupling_eV_per_u½Å": 0.0005, "coupling_taken_at": "Mn_Al(+2)", "Sommerfeld_factor_at_300_K": 0.0011, "coefficient_at_300_K_cm³_per_s": 9.3e-15, "cross_section_cm²": {"150 K": 1.3e-22, "450 K": 2.3e-21}, "its_activation_energy_near_300_K_eV": 0.06}}, "agreement_between_methods": {"the_level_lies": {"in the gap's lower half": "HSE06, DD-r²SCAN, HISS and r²SCAN"}, "the_lower_barrier_on_the_curves_is": {"the hole's": "HSE06, DD-r²SCAN, HISS and r²SCAN"}, "the_electron's_capture_is": {"inverted": "HSE06, DD-r²SCAN, HISS and r²SCAN"}, "the_hole's_capture_is": {"not inverted": "HSE06 and r²SCAN", "inverted": "DD-r²SCAN and HISS"}, "range_of_λ_among_the_hybrids_as_percent_of_its_mean": 4}, "atoms_in_HSE06": {"orbital_that_takes_the_carrier": "By Löwdin's projections at x = 0.5 and one k-point, which can make like atoms differ, it has 40% on Mn1 (mostly d), 25% on N3 (mostly p), 13% on N1 (mostly p) and 6% on N2 (mostly p), and 1% on the half of the atoms that is furthest from the defect.", "bonds_and_near_distances_that_change_most_Å_from_+2_to_+1": ["N3–Mn1 1.794 → 1.913", "N3–Al1 1.980 → 1.887", "Al2–N1 1.982 → 1.898", "N1–Mn1 1.794 → 1.876", "Al3–N3 1.981 → 1.903", "N2–Mn1 1.794 → 1.866"], "columns": "atom | place at x = 0, in Å from the defect's middle | move to x = 1, in Å | moments at x = 0 and 1, in μB | Bader charges likewise", "nearest_atoms": ["Mn1 | 0.00 0.00 0.00 | 0.01 0.01 -0.02 | 2.05 2.88 | 1.71 1.67", "N1 | 1.48 -0.85 -0.54 | 0.05 -0.09 -0.01 | -0.03 0.00 | -1.93 -2.10", "N2 | -1.48 -0.85 -0.54 | -0.04 -0.06 -0.01 | -0.03 -0.03 | -1.93 -2.06", "N3 | 0.00 1.71 -0.54 | -0.02 0.14 -0.01 | -0.03 0.07 | -1.93 -2.21", "N4 | 0.00 0.00 1.81 | 0.01 0.01 0.04 | -0.02 -0.04 | -1.94 -2.04", "Al1 | -1.61 2.71 0.04 | 0.02 0.02 -0.01 | 0.01 0.01 | 2.48 2.48", "Al2 | 1.54 -2.75 0.05 | 0.01 0.00 -0.01 | 0.01 0.01 | 2.48 2.48", "Al3 | 1.61 2.71 0.05 | -0.04 0.01 -0.01 | 0.01 0.01 | 2.48 2.48"]}, "curves_in_HSE06": {"columns": "x | Q in u½Å | the cell's energy in eV above its own minimum, of Mn_Al(+2) | of Mn_Al(+1). Brackets mark a point that the curve leaves out, as one charge's electrons are changing their state there or before it, and a dash one that wasn't obtained.", "points": ["-1.84 | -2.03 | 2.617 | –", "-1.38 | -1.52 | 1.416 | –", "-0.93 | -1.02 | 0.616 | –", "-0.47 | -0.52 | 0.153 | (1.427)", "0.00 | 0.00 | 0.000 | 0.692", "0.25 | 0.28 | 0.039 | 0.384", "0.50 | 0.55 | 0.153 | 0.168", "0.75 | 0.83 | 0.335 | 0.042", "1.00 | 1.10 | 0.576 | 0.000", "1.46 | 1.61 | 1.150 | 0.133", "1.98 | 2.18 | (1.950) | 0.588", "2.52 | 2.78 | – | 1.388", "3.11 | 3.42 | – | 2.590"]}, "host_crystal": {"primitive_cell_Å": ["3.1071 0.0000 0.0000", "-1.5536 2.6908 0.0000", "0.0000 0.0000 4.9789"], "supercell_matrix": [[-4, 0, 0], [1, -2, 2], [2, 5, 0]], "nearest_image_Å": 12.4, "means_over_directions_in_r²SCAN": {"optical_permittivity": 4.24, "static_permittivity": 8.23, "mean_longitudinal_optical_phonon_meV": 113}, "masses_of_one_band_and_valley_in_HSE06": {"electron": {"density_of_states": 0.3, "harmonic_mean": 0.3}, "hole": {"density_of_states": 1.6, "harmonic_mean": 0.64}}}, "notes_on_the_results": {"notes_with_values_in_HSE06_unless_they_name_another_method": ["In r²SCAN the carrier changes its orbital on the defect between the minima. The curves keep to one orbital, so barriers beyond that change are less sure."]}, "run_times": ["HSE06 relaxation and search for lower electronic states in our DFT code, 3 runs (160 atoms): 17 to 48 s each on one H100.", "HSE06 in our DFT code: both charges' relaxations, the points of both curves, and the searches for lower electronic states (160 atoms): 172 s on one H100.", "HSE06 relaxation of the perfect supercell, and band edges in the primitive cell, in our DFT code (160 atoms): 16 s on one H200.", "HSE06 electron–phonon couplings with the band edges in our DFT code (160 atoms): 109 s on one H100.", "DD-r²SCAN in our DFT code: both charges' relaxations, the points of both curves, and the searches for lower electronic states (160 atoms): 240 s on one H100.", "DD-r²SCAN relaxation of the perfect supercell, and band edges in the primitive cell, in our DFT code (160 atoms): 17 s on one H200.", "HISS in our DFT code: both charges' relaxations, the points of both curves, and the searches for lower electronic states (160 atoms): 285 s on one H100.", "HISS relaxation of the perfect supercell, and band edges in the primitive cell, in our DFT code (160 atoms): 34 s on one H200.", "r²SCAN in our DFT code: both charges' relaxations, the points of both curves, and the searches for lower electronic states (160 atoms): 857 s on 32 vCPUs (AMD EPYC 9755).", "r²SCAN relaxation of the perfect supercell, and band edges in the primitive cell, in our DFT code (160 atoms): 12 s on one H200."]}